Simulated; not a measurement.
{"formula": "C6H5NO7PbS", "space_group": "P-1", "property": "band gap", "method": {"name": "HSE06, without phonons or spin–orbit coupling, but for the values that name the coupling", "program": "dft", "known_error": "In our tests on 150 semiconductors to which it gave 1 to 4 eV, HSE06 missed the measured gap by 0.3 eV on average, and was up to about 1 eV too narrow in ionic ones."}, "notes": ["HSE06's band edges were sought on its k-mesh, at points where the ground state's bands lie at or near their edges, and where its own levels pointed to a narrower gap. So a place that symmetry doesn't fix is usually taken from those bands, and is only rough.", "The change that spin–orbit coupling makes to the gap is from HSE06 made self-consistent with it.", "Coordinates of k are in the reciprocal axes of the conventional cell."], "structure": {"cell": {"a": 5.376, "b": 7.051, "c": 12.454, "alpha": 88.55, "beta": 85.86, "gamma": 74.4}, "sites": [["N", "2i", 0.0007, 0.2231, 0.4827], ["H", "2i", 0.0678, 0.8077, 0.7066], ["H", "2i", 0.1702, 0.0895, 0.2149], ["H", "2i", 0.3124, 0.0819, 0.6387], ["H", "2i", 0.3788, 0.4776, 0.438], ["H", "2i", 0.4214, 0.3421, 0.2554], ["Pb", "2i", 0.2027, 0.6914, 0.943], ["C", "2i", 0.0292, 0.7038, 0.41], ["C", "2i", 0.0879, 0.5568, 0.2006], ["C", "2i", 0.1194, 0.2784, 0.7662], ["C", "2i", 0.1527, 0.2069, 0.6626], ["C", "2i", 0.2406, 0.5451, 0.3801], ["C", "2i", 0.2662, 0.4713, 0.2779], ["O", "2i", 0.0184, 0.8586, 0.7798], ["O", "2i", 0.1128, 0.4876, 0.103], ["O", "2i", 0.1705, 0.1019, 0.9539], ["O", "2i", 0.1786, 0.7102, 0.5775], ["O", "2i", 0.2004, 0.0996, 0.4522], ["O", "2i", 0.4629, 0.3023, 0.8973], ["O", "2i", 0.5039, 0.9836, 0.8133], ["S", "2i", 0.3318, 0.1588, 0.8631]], "relaxed_in": "r²SCAN+rVV10", "starting_structure": "a measured one from the Crystallography Open Database"}, "values": {"band_gap_eV": 2.89, "gap_type": "indirect", "valence_top_at": "zone-boundary point k = (0, 0.5, 0)", "conduction_bottom_at": "near k = (0.37, 0.32, −0.21)", "least_direct_gap_eV": 2.99, "least_direct_gap_at": "near k = (0.29, 0.41, −0.06)", "band_gap_with_spin_orbit_eV": 2.87, "least_direct_gap_with_spin_orbit_eV": 2.98}, "ground_state": {"method": "r²SCAN+rVV10", "program": "dft", "energy_above_hull_meV_per_atom": 331, "band_gap_eV": 2.19, "band_gap_with_spin_orbit_eV": 2.17, "magnetic_order": "none"}, "notes_on_the_results": {"notes": ["The remaining notes are on the crystal's structure and ground state.", "Its volume ends 5% smaller than in the measured structure from which it began. The calculation leaves out thermal and zero-point expansion."]}, "run_times": {"this_property": ["HSE06 single point with band energies (42 atoms, 30 k-points, bands at 8 k-points): 41 s on 32 vCPUs (AMD EPYC).", "HSE06 single point with band energies (42 atoms, 12 k-points, bands at 2 k-points): 27 s on 16 vCPUs (AMD EPYC).", "HSE06+SOC single point with band energies (42 atoms, 12 k-points, bands at 2 k-points): 2.4 min on 32 vCPUs (AMD EPYC).", "Together these used 1.7 vCPU-hours."]}}